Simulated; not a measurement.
{"formula": "CaLaPd2P2", "space_group": "P6_3/mmc", "property": "plasma frequency and Fermi velocity", "method": {"name": "r²SCAN", "program": "The DFT code and BoltzTraP2 26.3.1", "known_error": "In our tests on 28 metals, its plasma frequencies missed the measured ones by 13% in the median and were mostly too high, most of all in the magnets Fe and FeSn, at 1.7 and 2.6 times the measured."}, "notes": ["BoltzTraP2 interpolated the bands from 208 irreducible k-points. The sums over the Fermi surface are at 300 K, without spin–orbit coupling. The plasma frequency is Drude's, unscreened. All electrons are taken to have one mean free path λ, which isn't calculated. Correlations that make electrons heavier are left out."], "structure": {"cell": {"a": 4.173, "c": 16.259}, "sites": [["Ca", "2b", 0, 0, 0.25], ["La", "2a", 0, 0, 0], ["Pd", "4f", "1/3", "2/3", 0.132], ["P", "4f", "1/3", "2/3", 0.6221]], "relaxed_in": "r²SCAN", "starting_structure": "a calculated one, made by putting other elements into a structure from the Materials Project or the Crystallography Open Database and relaxing it with the learned potential PET-OMat"}, "values": {"plasma_frequency_eV": 3.76, "rms_fermi_velocity_1e5_m_per_s": 6.97, "resistivity_times_mean_free_path_1e-16_ohm_m2": 24.9, "lowest_plasma_frequency_eV": 0.62, "highest_plasma_frequency_eV": 4.58, "resistivity_times_mean_free_path_along_best_axis_1e-16_ohm_m2": 16.7, "resistivity_times_mean_free_path_along_worst_axis_1e-16_ohm_m2": null}, "ground_state": {"method": "r²SCAN", "program": "dft", "energy_above_hull_meV_per_atom": 0, "magnetic_order": "none"}, "notes_on_the_results": {"notes": ["The plasma frequency is 4.58 eV in the ab plane and 0.62 along c, with a root mean square of 3.76. On their own k-mesh, these sums have 0.23 states per eV and atom at the Fermi level.", "The resistivity times λ is 16.7 × 10⁻¹⁶ Ω m² in the ab plane and 1000 along c, with a harmonic mean of 24.9. A product of over 999 isn't given as a value, since it is only rough, and the k-mesh's noise can make it far too low."]}, "run_times": {"this_property": ["r²SCAN single point with band energies (12 atoms, 300 k-points, bands at 32 k-points): 20 s on 4 vCPUs (AMD EPYC).", "r²SCAN single point with band energies, 4 runs (12 atoms, 300 k-points): from 11 s (bands at 90 k-points) to 22 s (bands at 320 k-points) on 16 vCPUs (AMD EPYC), summing to 62 s.", "BoltzTraP2, band interpolation and Boltzmann transport, 3 runs (12 atoms, 9 bands): from 4 s (32 irreducible k-points) to 5 s (208 irreducible k-points) on 4 vCPUs (AMD EPYC), summing to 14 s.", "Together these used 19 vCPU-minutes."]}}